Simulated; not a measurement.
{"step": "SiH* → H* + Si*", "face": "Ru(0001)", "about": "Part of a network of reactions for the thermal atomic layer deposition of Ru on itself. The slab was cut from the crystal at rev-vdW-DF2's lattice (a = 2.711, c = 4.276 Å), and is 6.4 Å thick, with its lowest 50% of atoms held. In rev-vdW-DF2's tests of this slab with Cl, CO and an adatom, a finer k-mesh than the energies' moved an energy of adsorption by up to 0.01 eV (0.5%), a wider cell (where the site was the same) by 0.01 eV (0.6%), and more held layers by 0.07 eV (3.3%), where the percentages are of those energies' mean size.", "method": "Plane-wave PAW DFT in our DFT code. rev-vdW-DF2 made the structures and vibrations, from starts that learned potentials proposed, and r²SCAN+rVV10, optB88-vdW and RPBE are single points on those structures. optB88-vdW is close kin to rev-vdW-DF2, so their agreement shows little, and RPBE has no dispersion, so it binds large fragments too weakly. A star marks what is adsorbed. Each fragment is alone in its cell on a clean face, where a film that grows is crowded and rough. Energies are electronic, with no zero-point energy unless they say so. The slab is Ru64, with its lowest 32 atoms held, in a cell of 1.02 nm² by 22.5 Å, with a dipole correction. Its k-mesh is 2×2 shifted for structures and 3×3 shifted for energies, which are extrapolated from a Gaussian smearing of 0.2 eV. Each energy had a search for lower electronic states. rev-vdW-DF2's also tested for a magnet, and the other methods have spin only where it found one. Wavenumbers are with the slab held still, so by the reduced mass the stretch of a bond to one of its atoms is too low, by up to about half where that atom is much the lighter. Reactants and products are each at their lowest found, and apart, from runs that aren't among those timed here. Atoms count as bonded within 1.22 times the sum of their covalent radii plus 0.1 Å, and hollows of different stacking aren't told apart.", "search": "The learned potential PET-MAD began 18 scans and 40 guesses with the bonds half made, and refined the lowest, which it also tried at 24 other places. Another learned potential climbed from 32 copies of the lowest tops. DFT tried 2 of the lowest paths, and a lower one may exist. Moves between sites and conformers are taken to be faster than the step. One calculator jumped between all these structures, which is the likely cause of any warning on its trajectory's energy.", "known_errors": ["Against 15 barriers of small molecules on Ru, Rh, Ir and NiAl, derived from measurements (three are those of functionals that match molecular beams, one of them RPBE), the mean absolute error was 0.41 eV (46% of the mean size) in rev-vdW-DF2, 0.50 (55%) in r²SCAN+rVV10, 0.35 (39%) in optB88-vdW and 0.16 (18%) in RPBE. On average rev-vdW-DF2 put the 7 from the gas 0.56 eV (77%) too low, the 5 splittings on the surface 0.29 eV (31%) too low and the 3 recombinations 0.28 eV (22%) too high. In rev-vdW-DF2, 29 differences between them of over 0.2 eV (0.87 on average) were 58% off, and 86% had the right sign. So rev-vdW-DF2 missed our pass mark (0.2 eV and 25%, with differences under 50% off and 85% right in sign). RPBE met it. Trends between faces are barely tested. No measured case had a halogen, a precursor or a large ligand, or was on Mo or a silicide.", "A random 162 steps were searched again on PET-MAD alone, about three times as hard and from another seed. In rev-vdW-DF2 its top was over 0.1 eV lower (about 14% of a typical barrier) in 24, and that much higher in 11. Only 10 of the lower ones were converged saddles that lead to the products, and those were at most 0.5 eV lower.", "As a test of the program alone, VASP made r²SCAN+rVV10 single points on the same structures for 1099 steps of smaller fragments without spin. Its barriers differed from our DFT code's by a mean 0.004 eV (0.6% of their mean size), and by at most 0.03."], "outcome": "The top is a saddle that was converged on DFT's forces, with a negative curvature along its mode. DFT relaxations from its two sides gave the structures before and after it. Those could stop at 0.05 eV/Å, so either may be a shelf and no true minimum.", "top_above_the_reactants_eV": {"rev-vdW-DF2": 0.1, "r²SCAN+rVV10": 0.11, "optB88-vdW": 0.14, "RPBE": 0.19, "range": "0.09 eV, 67% of their mean size (0.04 eV without RPBE)"}, "reaction_energy_eV": {"rev-vdW-DF2": -0.24, "r²SCAN+rVV10": -0.25, "optB88-vdW": -0.18, "RPBE": -0.11, "range": "0.14 eV, 72% of their mean size (0.07 eV without RPBE)", "signs": "agree"}, "rates": {"about": "By transition-state theory, at kT/h over the highest in free energy of the top and the two sides, with no tunnelling, diffusion or count of equivalent paths. Where two fragments meet, a constant is per site, and is to be multiplied by both coverages. The adsorbate's atoms vibrate harmonically on a rigid slab, with imaginary modes and those under 50 cm⁻¹ raised to that, which understates the entropy of what is loosely bound.", "°C": [200, 300, 400], "forward": {"rev-vdW-DF2_zero_point_change_to_the_top_eV": -0.06, "rev-vdW-DF2_prefactor_over_the_top_at_300_°C_per_s": "9.2e+12", "log10_rate_constant_per_s": {"rev-vdW-DF2": [12.5, 12.6, 12.7], "r²SCAN+rVV10": [12.4, 12.5, 12.6], "optB88-vdW": [12.0, 12.2, 12.4], "RPBE": [11.5, 11.8, 12.0], "range": [1.0, 0.8, 0.7], "range_without_RPBE": [0.5, 0.4, 0.3]}}, "backward": {"rev-vdW-DF2_zero_point_change_to_the_top_eV": -0.04, "rev-vdW-DF2_prefactor_over_the_top_at_300_°C_per_s": "1.5e+13", "log10_rate_constant_per_s": {"rev-vdW-DF2": [9.9, 10.5, 11.0], "r²SCAN+rVV10": [9.7, 10.3, 10.8], "optB88-vdW": [10.1, 10.7, 11.1], "RPBE": [10.3, 10.9, 11.3], "range": [0.6, 0.6, 0.5], "range_without_RPBE": [0.4, 0.4, 0.3]}}}, "in_rev-vdW-DF2": {"apart": {"SiH*": "Si to 3 Ru", "H*": "H to 3 Ru", "Si*": "Si to 3 Ru"}, "along_the_path": {"before": {"eV_against_the_top_on_the_structures_mesh": 0.0, "parting_Si1–H2_Å": 1.9, "bonded": "Si to 3 Ru; H to 1 Ru"}, "top": {"eV_against_the_top_on_the_structures_mesh": 0.0, "parting_Si1–H2_Å": 2.09, "bonded": "Si to 3 Ru; H to 1 Ru"}, "after": {"eV_against_the_top_on_the_structures_mesh": -0.29, "parting_Si1–H2_Å": 3.29, "bonded": "Si to 3 Ru; H to 3 Ru"}}, "at_the_top": {"bonds_to_the_slab_Å": {"Si1–Ru(s)": [2.36, 2.36, 2.39], "H2–Ru(s)": [1.67]}, "bader_charge_e": 0.37, "bader_charges_e": {"Si1": 0.56, "H2": -0.19}, "work_function_eV": {"clean": 5.3, "with_it": 5.17}, "d_band_centre_of_the_bonded_atoms_when_clean_eV": -1.46, "largest_move_of_a_slab_atom_Å": 0.12, "wavenumbers_cm-1": "284i 207 215 298 316 1746", "structure_Å": "Si1 0.00 0.00 1.73; H2 -0.01 2.09 1.69; Ru(s) -1.45 -0.79 0.05; Ru(s) 1.45 -0.78 0.05; Ru(s) 0.00 1.71 0.06"}}, "run_times": ["a search for a fragment's poses with the learned potential PET-MAD (66 atoms): 82 s on 16 vCPUs (AMD EPYC).", "a search for a step's saddles with the learned potential PET-MAD (66 atoms): 411 s on 16 vCPUs (AMD EPYC).", "rev-vdW-DF2 search for a saddle and its ends in our DFT code, with the learned potential PET-MAD choosing the steps (66 atoms): 300 s on 16 vCPUs (AMD EPYC).", "rev-vdW-DF2 relaxation of a slab in our DFT code (64 atoms): 29 s on 16 vCPUs (AMD EPYC).", "rev-vdW-DF2 single point on a slab in our DFT code, with a search for lower electronic states, 3 runs (64 to 66 atoms): 16 to 310 s each on 16 vCPUs (AMD EPYC).", "r²SCAN+rVV10 single point on a slab in our DFT code, with a search for lower electronic states, 2 runs (64 to 66 atoms): 107 to 130 s each on 16 vCPUs (AMD EPYC).", "optB88-vdW single point on a slab in our DFT code, with a search for lower electronic states, 2 runs (64 to 66 atoms): 29 to 32 s each on 16 vCPUs (AMD EPYC).", "RPBE single point on a slab in our DFT code, with a search for lower electronic states, 2 runs (64 to 66 atoms): 24 to 28 s each on 16 vCPUs (AMD EPYC).", "searches for saddles and their ends with a learned potential, and not DFT (66 atoms): 10 s on one shared H100.", "rev-vdW-DF2 force constants of an adsorbate by finite differences in our DFT code (66 atoms): 117 s on 16 vCPUs (AMD EPYC)."]}